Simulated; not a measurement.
{"formula": "CoCl2", "space_group": "R-3m", "property": "the band gap in LAK, TASK, mTASK or HLE17, semilocal stand-ins for a hybrid", "method": {"name": "a meta-GGA made for gaps, starting from the crystal as relaxed in r²SCAN+U+rVV10 (U = 2.3 eV on Co)", "program": "VASP 6.6.1", "settings": {"functional": "HLE17"}, "run_in": "HLE17", "in_general": "Each meta-GGA is self-consistent on the ground state's structure and magnetic order, without spin–orbit coupling. Against measured gaps, our mean signed errors for s–p semiconductors and for insulators over 4.5 eV were: TASK +0.1 and −0.5 eV, mTASK +0.4 and +0.5, LAK −0.2 and −2.4, HLE17 −0.3 and −1.7, and r²SCAN −0.6 and −2.5. All were low for oxides with empty d shells, and TASK averaged −0.7 in oxides and fluorides. VASP gives the levels, and our own scripts find the band edges. Any check in GPAW calls Libxc through a wrapper of our own for LAK and HLE17, and makes some of its PAW files afresh.", "caveats": ["HLE17's authors scaled its exchange and correlation empirically, partly to match semiconductors' measured band gaps, and this crystal may have been among those used."]}, "values": {"band_gap_in_HLE17_in_eV": 2.24, "excess_of_the_least_direct_gap_over_the_band_gap_in_HLE17_in_eV": 0.04}, "structure": {"cell": {"a": 3.555, "c": 17.177}, "sites": [["Co", "3a", 0, 0, 0], ["Cl", "6c", 0, 0, 0.2559]], "relaxed_in": "r²SCAN+U+rVV10 (U = 2.3 eV on Co)", "starting_structure": "a measured one from the Crystallography Open Database"}, "notes_on_the_results": {"notes": ["Band gap in HLE17, by VASP, on the structure and in the magnetic order that r²SCAN+U+rVV10 gave: 2.24 eV, indirect. The least direct gap is 2.28 eV. That is in the zone of the magnetic cell, which is twice as large as the crystal's primitive cell and folds its bands. It has no U, but was started by a run in r²SCAN with one, in the ground state's filling of the d orbitals, and kept that filling.", "Band gap in r²SCAN+U+rVV10 itself, by our DFT code in the ground state: 3.16 eV, indirect.", "Moments within atomic spheres in HLE17: Co 2.63 μB (r²SCAN+U+rVV10 has 2.67)."]}, "run_times": {"this_calculation": ["VASP, HLE17 ground state and band-edge search, including its r²SCAN+U start (6 atoms, 100 k-points, spin-polarised): 2.9 min on 16 vCPUs (Intel Xeon)."]}}